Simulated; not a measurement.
{"material": "Fm-3m LaH₂(111) on Fm-3m TiN(100)", "family": "joints between two conductors", "design": {"substrate": "TiN", "film": "LaH2", "fit": 1}, "method": "One abrupt interface between two stoichiometric slabs in vacuum, at 0 K, with the film strained to the substrate. Indices are on the axes of each space group's standard setting. Each crystal was relaxed beforehand in r²SCAN+rVV10 in VASP. The learned potential PET-MAD ranked its faces and endings, and with D3 chose the arrangement, and but for magnetic metals and some other magnets set the film's thinning and inner displacements and each slab's far face, which DFT holds as they are. r²SCAN+rVV10 in our DFT code (PAW, 480 eV, dipole correction) relaxed up to 6 Å on each side of the interface, and the same atoms of each slab alone, for up to three pairs of endings. The values are those of the pair with the highest work of separation less the cost of its two cuts, which is the potential's less what the bare slabs gain in DFT.", "check_against_measurements": {"summary": "The works were compared with published values for 30 pairs. The 6 pairs of solid elements, whose values rest on estimated surface energies, were 0.27 J/m² off (root mean square), but the 24 of a metal on a carbide, nitride or boride, mostly measured as liquid drops and then raised by 28% (the median by which the solid metals' calculated surface energies exceed their liquids' measured surface tensions), were 1.3 J/m² too high on average, and their differences hardly beat predicting none (1.15 against 1.26 J/m²). The work functions of 41 faces, nearly all of elements, were 0.31 eV off, and 0.11 eV too low on average. Works between other compounds, and the distance, are unchecked. About a fifth of the library was added after this comparison: most of its magnets, ordered alloys and semimetals, every crystal of over 24 atoms, and those with Pr, Nd or a noble gas.", "properties": {"work of separation": {"bar": "missed, with an error in a change of 1.18 J/m², against a bar of 0.45 and 1.44 for predicting no change", "least_change_taken_as_resolved": "1.45 J/m²"}, "contact potential": {"bar": "missed, with an error in a change of 0.41 eV, against a bar of 0.30 and 0.82 for predicting no change", "least_change_taken_as_resolved": "0.45 eV"}}}, "warnings": ["Nothing tests how far the two crystals would react in time, or whether this interface could be grown. Other faces, endings or oxygen contents can give very different values."], "caution": "Some of these results are doubtful; see the notes after them.", "substrate": {"formula": "TiN", "space_group": "Fm-3m", "lattice_lengths_A": [4.233, 4.233, 4.233], "face": "(100)", "cells_in_the_ending": 1, "outer_planes_before_relaxing": "TiN, TiN at 2.1 Å", "on_the_relaxed_bare_face": "each element's outermost atom lies at a depth of 0.0 Å for N and 0.2 Å for Ti", "bare_work_function_eV": 2.84}, "film": {"formula": "LaH2", "space_group": "Fm-3m", "lattice_lengths_A": [5.651, 5.651, 5.651], "face": "(111)", "cells_in_the_ending": 1, "outer_planes_before_relaxing": "H, La at 0.8 Å, H at 1.6 Å", "on_the_relaxed_bare_face": "each element's outermost atom lies at a depth of 0.0 Å for H and 0.9 Å for La", "note": "The lattice lengths are the unstrained crystal's, and the bare levels the strained film's.", "bare_work_function_eV": 2.59}, "fit": "9 cells of LaH₂(111) on 14 of TiN(100), with [1-21] along [01-3], in 125.4 Å² and 276 atoms; the film is strained by +4.7% and −3.7% in the plane and +0.0% along its normal", "values": {"work_of_separation_J_per_m2": 1.18, "shortest_distance_across_A": 1.92, "contact_potential_eV": -0.25}, "standard_errors": {}, "definitions": {"work_of_separation_J_per_m2": "The energy to part the interface into two relaxed slabs, with the film still strained.", "shortest_distance_across_A": "The shortest distance between an atom of the substrate and one of the film.", "contact_potential_eV": "The film's work function less the substrate's, on the bare faces that join."}, "search": ["the learned potential PET-MAD, with D3's dispersion, relaxed 32 placings, and has a work of separation of 1.19 J/m² for this one", "TiN ends, before relaxing and in one cell of its face, in TiN, TiN at 2.1 Å", "LaH₂ ends, before relaxing and in one cell of its face, in H, La at 0.8 Å, H at 1.6 Å"], "other_endings": [], "bonding": "shortest distance across 1.92 Å (H–Ti, the film's atom first); contacts within 1.17 times their covalent radii and 0.7 Å of both atoms' shortest: H–Ti 4.8 per nm² at 1.92–2.08 Å, La–N 8.0 per nm² at 2.63–3.21 Å, La–Ti 5.6 per nm² at 2.99–3.34 Å", "structure": {"cell_A": [[2.993, 5.986, 0.0], [-17.957, 5.986, 0.0], [0.0, 0.0, 38.4]], "symbols": "Ti N Ti N Ti N Ti N Ti N Ti N Ti N Ti N Ti N Ti N Ti N Ti N Ti N Ti N Ti N Ti N Ti N Ti N Ti N Ti N Ti N Ti N Ti N Ti N Ti N Ti N Ti N Ti N Ti N Ti N Ti N Ti N Ti N Ti N Ti N Ti N Ti N Ti N Ti N Ti N Ti N Ti N Ti N Ti N Ti N Ti N Ti N Ti N Ti N Ti N Ti N Ti N Ti N Ti N Ti N Ti N Ti N Ti N Ti N Ti N Ti N Ti N Ti N Ti N Ti N Ti N Ti N Ti N Ti N Ti N Ti N Ti N Ti N Ti N Ti N Ti N Ti N Ti N Ti N Ti N Ti N Ti N Ti N Ti N H La H H La H H La H H La H H La H H La H H La H H La H H La H H La H H La H H La H H La H H La H H La H H La H H La H H La H H La H H La H H La H H La H H La H H La H H La H H La H H La H H La H H La H H La H H La H H La H H La H H La H H La H H La H", "substrate_atoms": 168, "positions_from_the_learned_potential_A": [[-13.47, 7.48, 7.44], [-14.96, 5.99, 7.26], [-14.97, 5.98, 9.45], [-13.47, 7.48, 9.43], [-13.47, 7.48, 11.53], [-14.97, 5.98, 11.56], [-14.96, 5.98, 13.65], [-13.47, 7.47, 13.62], [-13.5, 7.46, 15.74], [-14.98, 5.98, 15.73], [-15.04, 6.03, 17.8], [-13.57, 7.48, 17.89], [-13.47, 10.47, 7.44], [-14.96, 8.98, 7.26], [-14.97, 8.98, 9.45], [-13.47, 10.47, 9.43], [-13.47, 10.47, 11.53], [-14.97, 8.98, 11.56], [-14.96, 8.98, 13.63], [-13.46, 10.47, 13.61], [-13.44, 10.46, 15.72], [-14.97, 8.99, 15.67], [-15.0, 9.03, 17.6], [-13.51, 10.45, 17.91], [-10.48, 7.48, 7.44], [-11.97, 5.99, 7.26], [-11.97, 5.98, 9.45], [-10.48, 7.48, 9.43], [-10.48, 7.48, 11.53], [-11.97, 5.98, 11.56], [-11.97, 5.97, 13.67], [-10.48, 7.47, 13.66], [-10.51, 7.45, 15.81], [-12.01, 5.95, 15.75], [-12.08, 5.92, 17.71], [-10.57, 7.42, 17.98], [-10.48, 10.47, 7.44], [-11.97, 8.98, 7.26], [-11.97, 8.98, 9.45], [-10.48, 10.47, 9.43], [-10.48, 10.47, 11.53], [-11.97, 8.98, 11.56], [-11.97, 8.97, 13.67], [-10.48, 10.46, 13.64], [-10.54, 10.45, 15.79], [-12.0, 8.94, 15.76], [-12.08, 8.9, 17.82], [-10.57, 10.45, 17.98], [-7.48, 4.49, 7.44], [-8.98, 2.99, 7.26], [-5.99, 8.98, 9.45], [-7.48, 4.49, 9.43], [-7.48, 4.49, 11.53], [-5.99, 8.98, 11.56], [-5.99, 8.98, 13.69], [-7.48, 4.49, 13.67], [-7.5, 4.49, 15.84], [-5.99, 8.97, 15.8], [-5.97, 8.94, 17.86], [-7.48, 4.49, 18.03], [-7.48, 7.48, 7.44], [-8.98, 5.99, 7.26], [-8.98, 5.98, 9.45], [-7.48, 7.48, 9.43], [-7.48, 7.48, 11.53], [-8.98, 5.98, 11.56], [-8.98, 5.98, 13.69], [-7.48, 7.48, 13.67], [-7.5, 7.48, 15.83], [-8.99, 5.98, 15.8], [-9.01, 6.01, 17.87], [-7.52, 7.52, 17.97], [-10.48, 4.49, 7.44], [-8.98, 8.98, 7.26], [-8.98, 8.98, 9.45], [-10.48, 4.49, 9.43], [-10.48, 4.49, 11.53], [-8.98, 8.98, 11.56], [-8.98, 8.97, 13.68], [-10.48, 4.48, 13.66], [-10.47, 4.47, 15.82], [-9.01, 8.96, 15.78], [-9.09, 9.0, 17.75], [-10.56, 4.47, 18.01], [-4.49, 4.49, 7.44], [-5.98, 2.99, 7.26], [-5.99, 2.99, 9.45], [-4.49, 4.49, 9.43], [-4.49, 4.49, 11.53], [-5.99, 2.99, 11.56], [-5.98, 3.0, 13.69], [-4.49, 4.5, 13.67], [-4.45, 4.52, 15.84], [-5.97, 3.01, 15.8], [-5.97, 3.01, 17.8], [-4.43, 4.51, 18.08], [-4.49, 7.48, 7.44], [-5.98, 5.99, 7.26], [-5.99, 5.98, 9.45], [-4.49, 7.48, 9.43], [-4.49, 7.48, 11.53], [-5.99, 5.98, 11.56], [-5.98, 5.99, 13.7], [-4.49, 7.49, 13.67], [-4.48, 7.47, 15.83], [-5.99, 5.99, 15.8], [-6.0, 5.98, 17.8], [-4.45, 7.45, 17.98], [-1.5, 4.49, 7.44], [-2.99, 2.99, 7.26], [-3.0, 2.99, 9.45], [-1.5, 4.49, 9.43], [-1.5, 4.49, 11.53], [-2.99, 2.99, 11.56], [-3.0, 3.01, 13.68], [-1.49, 4.5, 13.65], [-1.47, 4.53, 15.79], [-2.96, 3.02, 15.77], [-2.86, 3.02, 17.79], [-1.38, 4.51, 17.98], [-1.5, 7.48, 7.44], [-2.99, 5.99, 7.26], [-3.0, 5.98, 9.45], [-1.5, 7.48, 9.43], [-1.5, 7.48, 11.53], [-2.99, 5.98, 11.56], [-3.0, 6.0, 13.69], [-4.49, 1.51, 13.65], [-4.47, 1.53, 15.8], [-2.96, 6.01, 15.8], [-2.86, 6.01, 17.86], [-4.39, 1.57, 17.94], [-16.46, 7.48, 7.44], [-17.96, 5.99, 7.26], [2.99, 5.98, 9.45], [-16.46, 7.48, 9.43], [-16.46, 7.48, 11.53], [-14.97, 11.97, 11.56], [-0.0, 0.0, 13.64], [-16.46, 7.48, 13.61], [-16.45, 7.48, 15.7], [-17.95, 5.98, 15.68], [-14.92, 11.93, 17.62], [-16.48, 7.51, 17.91], [1.5, 4.49, 7.44], [0.0, 2.99, 7.26], [-0.0, 2.99, 9.45], [1.5, 4.49, 9.43], [1.49, 4.49, 11.53], [-0.0, 2.99, 11.56], [-0.0, 3.0, 13.65], [1.49, 4.5, 13.61], [1.49, 4.51, 15.7], [0.02, 3.01, 15.73], [0.08, 2.98, 17.7], [1.54, 4.51, 17.97], [-1.5, 1.49, 7.44], [0.0, 5.99, 7.26], [-0.0, 5.98, 9.45], [-1.5, 1.49, 9.43], [-1.5, 1.5, 11.53], [-0.0, 5.98, 11.56], [-0.0, 6.0, 13.66], [-1.5, 1.51, 13.62], [-1.48, 1.52, 15.74], [0.02, 6.02, 15.74], [0.08, 6.04, 17.74], [-1.39, 1.47, 17.89], [-13.97, 10.76, 31.14], [-14.97, 8.73, 30.25], [1.65, 4.68, 29.53], [-14.97, 8.7, 27.9], [1.66, 4.66, 27.06], [-13.97, 10.57, 26.25], [1.65, 4.67, 24.61], [-13.95, 10.6, 23.75], [-14.96, 8.55, 22.91], [-13.75, 10.45, 21.34], [-14.8, 8.44, 20.53], [1.58, 4.55, 21.29], [0.33, 6.77, 31.14], [-0.67, 4.74, 30.25], [-2.01, 6.67, 29.53], [-0.67, 4.71, 27.9], [-2.0, 6.65, 27.06], [0.33, 6.58, 26.25], [-2.0, 6.67, 24.61], [0.31, 6.61, 23.82], [-0.71, 4.54, 23.04], [0.08, 6.62, 21.4], [-0.84, 4.5, 20.57], [-2.33, 6.25, 19.87], [0.66, 2.78, 31.14], [-0.34, 0.74, 30.25], [-1.68, 2.68, 29.53], [-0.34, 0.72, 27.9], [-1.67, 2.66, 27.06], [0.66, 2.59, 26.25], [-1.67, 2.68, 24.61], [0.66, 2.61, 23.74], [-0.36, 0.57, 22.93], [0.63, 2.43, 21.26], [-0.76, 0.72, 20.48], [-2.07, 2.63, 20.03], [-6.32, 2.78, 31.14], [-4.33, 6.73, 30.25], [-5.67, 8.67, 29.53], [-4.33, 6.71, 27.9], [-5.66, 8.65, 27.06], [-6.32, 2.59, 26.25], [-5.66, 8.66, 24.61], [-6.33, 2.6, 23.83], [-4.36, 6.53, 23.06], [-6.54, 2.43, 21.44], [-4.48, 6.48, 20.58], [-5.72, 8.62, 19.84], [-3.0, 4.78, 31.14], [-4.0, 2.74, 30.25], [-5.33, 4.68, 29.53], [-4.0, 2.72, 27.9], [-5.33, 4.66, 27.06], [-3.0, 4.58, 26.25], [-5.33, 4.67, 24.61], [-3.01, 4.59, 23.82], [-4.03, 2.53, 23.04], [-3.07, 4.5, 21.4], [-4.28, 2.43, 20.58], [-5.37, 4.42, 21.58], [-9.98, 4.78, 31.14], [-7.99, 8.73, 30.25], [-12.32, 4.68, 29.53], [-7.99, 8.7, 27.9], [-12.31, 4.66, 27.06], [-9.98, 4.58, 26.25], [-12.31, 4.67, 24.61], [-9.97, 4.6, 23.85], [-7.96, 8.54, 23.04], [-9.87, 4.55, 21.44], [-7.85, 8.44, 20.58], [-12.03, 4.48, 20.51], [-6.66, 6.77, 31.14], [-7.66, 4.74, 30.25], [-8.99, 6.67, 29.53], [-7.66, 4.71, 27.9], [-8.98, 6.65, 27.06], [-6.66, 6.58, 26.25], [-8.99, 6.67, 24.61], [-6.67, 6.61, 23.87], [-7.66, 4.54, 23.12], [-6.71, 6.59, 21.48], [-7.57, 4.48, 20.66], [-8.88, 6.3, 19.87], [-13.64, 6.77, 31.14], [-11.65, 10.72, 30.25], [-15.98, 6.67, 29.53], [-11.65, 10.7, 27.9], [-15.97, 6.65, 27.06], [-13.64, 6.58, 26.25], [-15.97, 6.67, 24.61], [-13.62, 6.62, 23.82], [-11.59, 10.54, 23.06], [-13.47, 6.67, 21.39], [-11.3, 10.49, 20.63], [-15.31, 6.3, 19.73], [-10.31, 8.77, 31.14], [-11.31, 6.73, 30.25], [-12.65, 8.67, 29.53], [-11.31, 6.71, 27.9], [-12.64, 8.65, 27.06], [-10.31, 8.57, 26.25], [-12.64, 8.66, 24.61], [-10.29, 8.58, 23.86], [-11.27, 6.54, 23.01], [-10.14, 8.52, 21.47], [-11.07, 6.58, 20.56], [-12.37, 8.57, 19.9]], "relaxed_positions_A": [[-13.47, 7.48, 7.44], [-14.96, 5.99, 7.26], [-14.97, 5.98, 9.45], [-13.47, 7.48, 9.43], [-13.47, 7.48, 11.53], [-14.97, 5.98, 11.56], [-14.97, 5.98, 13.65], [-13.47, 7.47, 13.62], [-13.48, 7.46, 15.72], [-14.97, 5.97, 15.72], [-15.04, 6.02, 17.77], [-13.56, 7.48, 17.88], [-13.47, 10.47, 7.44], [-14.96, 8.98, 7.26], [-14.97, 8.98, 9.45], [-13.47, 10.47, 9.43], [-13.47, 10.47, 11.53], [-14.97, 8.98, 11.56], [-14.96, 8.97, 13.64], [-13.47, 10.47, 13.6], [-13.43, 10.46, 15.69], [-14.96, 8.98, 15.69], [-14.99, 9.03, 17.62], [-13.5, 10.46, 17.88], [-10.48, 7.48, 7.44], [-11.97, 5.99, 7.26], [-11.97, 5.98, 9.45], [-10.48, 7.48, 9.43], [-10.48, 7.48, 11.53], [-11.97, 5.98, 11.56], [-11.97, 5.97, 13.68], [-10.48, 7.47, 13.64], [-10.51, 7.45, 15.78], [-12.0, 5.96, 15.76], [-12.08, 5.93, 17.73], [-10.56, 7.42, 17.96], [-10.48, 10.47, 7.44], [-11.97, 8.98, 7.26], [-11.97, 8.98, 9.45], [-10.48, 10.47, 9.43], [-10.48, 10.47, 11.53], [-11.97, 8.98, 11.56], [-11.96, 8.97, 13.66], [-10.48, 10.46, 13.63], [-10.53, 10.45, 15.75], [-11.99, 8.95, 15.75], [-12.06, 8.91, 17.81], [-10.56, 10.45, 17.97], [-7.48, 4.49, 7.44], [-8.98, 2.99, 7.26], [-5.99, 8.98, 9.45], [-7.48, 4.49, 9.43], [-7.48, 4.49, 11.53], [-5.99, 8.98, 11.56], [-5.98, 8.98, 13.7], [-7.48, 4.49, 13.66], [-7.5, 4.48, 15.8], [-5.99, 8.97, 15.79], [-5.97, 8.94, 17.84], [-7.49, 4.49, 18.0], [-7.48, 7.48, 7.44], [-8.98, 5.99, 7.26], [-8.98, 5.98, 9.45], [-7.48, 7.48, 9.43], [-7.48, 7.48, 11.53], [-8.98, 5.98, 11.56], [-8.98, 5.97, 13.69], [-7.48, 7.48, 13.65], [-7.49, 7.48, 15.79], [-8.99, 5.98, 15.79], [-9.01, 6.0, 17.84], [-7.52, 7.51, 17.95], [-10.48, 4.49, 7.44], [-8.98, 8.98, 7.26], [-8.98, 8.98, 9.45], [-10.48, 4.49, 9.43], [-10.48, 4.49, 11.53], [-8.98, 8.98, 11.56], [-8.98, 8.96, 13.68], [-10.48, 4.48, 13.65], [-10.48, 4.48, 15.79], [-9.01, 8.96, 15.78], [-9.07, 8.99, 17.76], [-10.54, 4.46, 18.02], [-4.49, 4.49, 7.44], [-5.98, 2.99, 7.26], [-5.99, 2.99, 9.45], [-4.49, 4.49, 9.43], [-4.49, 4.49, 11.53], [-5.99, 2.99, 11.56], [-5.99, 3.0, 13.7], [-4.49, 4.49, 13.66], [-4.46, 4.5, 15.8], [-5.97, 3.0, 15.81], [-5.98, 2.99, 17.8], [-4.44, 4.5, 18.08], [-4.49, 7.48, 7.44], [-5.98, 5.99, 7.26], [-5.99, 5.98, 9.45], [-4.49, 7.48, 9.43], [-4.49, 7.48, 11.53], [-5.99, 5.98, 11.56], [-5.99, 5.99, 13.7], [-4.49, 7.48, 13.65], [-4.47, 7.47, 15.8], [-5.98, 5.98, 15.8], [-6.01, 5.99, 17.79], [-4.46, 7.44, 17.96], [-1.5, 4.49, 7.44], [-2.99, 2.99, 7.26], [-3.0, 2.99, 9.45], [-1.5, 4.49, 9.43], [-1.5, 4.49, 11.53], [-2.99, 2.99, 11.56], [-2.99, 3.01, 13.68], [-1.49, 4.5, 13.64], [-1.48, 4.51, 15.77], [-2.97, 3.01, 15.78], [-2.84, 3.0, 17.83], [-1.39, 4.51, 17.96], [-1.5, 7.48, 7.44], [-2.99, 5.99, 7.26], [-3.0, 5.98, 9.45], [-1.5, 7.48, 9.43], [-1.5, 7.48, 11.53], [-2.99, 5.98, 11.56], [-2.99, 5.99, 13.69], [-4.49, 1.51, 13.65], [-4.46, 1.53, 15.78], [-2.97, 6.0, 15.79], [-2.88, 5.99, 17.85], [-4.41, 1.56, 17.93], [-16.46, 7.48, 7.44], [-17.96, 5.99, 7.26], [2.99, 5.98, 9.45], [-16.46, 7.48, 9.43], [-16.46, 7.48, 11.53], [-14.97, 11.97, 11.56], [0.0, 0.0, 13.65], [-16.46, 7.48, 13.6], [-16.44, 7.47, 15.69], [-17.95, 5.98, 15.69], [-14.91, 11.92, 17.63], [-16.46, 7.5, 17.89], [1.5, 4.49, 7.44], [0.0, 2.99, 7.26], [-0.0, 2.99, 9.45], [1.5, 4.49, 9.43], [1.49, 4.49, 11.53], [-0.0, 2.99, 11.56], [-0.0, 3.0, 13.66], [1.49, 4.5, 13.61], [1.48, 4.51, 15.69], [0.02, 3.0, 15.74], [0.08, 2.97, 17.72], [1.54, 4.51, 18.01], [-1.5, 1.49, 7.44], [0.0, 5.99, 7.26], [-0.0, 5.98, 9.45], [-1.5, 1.49, 9.43], [-1.5, 1.5, 11.53], [-0.0, 5.98, 11.56], [-0.01, 6.0, 13.67], [-1.5, 1.51, 13.62], [-1.47, 1.52, 15.73], [0.02, 6.01, 15.76], [0.07, 6.04, 17.75], [-1.39, 1.47, 17.89], [-13.99, 10.82, 31.1], [-14.99, 8.78, 30.21], [1.63, 4.73, 29.5], [-14.99, 8.76, 27.87], [1.64, 4.71, 27.03], [-13.99, 10.62, 26.21], [1.63, 4.73, 24.58], [-13.97, 10.66, 23.68], [-14.96, 8.57, 22.92], [-13.92, 10.6, 21.19], [-14.78, 8.35, 20.53], [1.45, 4.66, 21.82], [0.31, 6.83, 31.1], [-0.69, 4.79, 30.21], [-2.03, 6.72, 29.5], [-0.69, 4.77, 27.87], [-2.02, 6.7, 27.03], [0.31, 6.63, 26.21], [-2.02, 6.72, 24.58], [0.29, 6.62, 23.76], [-0.78, 4.56, 23.01], [0.05, 6.62, 21.3], [-0.88, 4.5, 20.55], [-2.37, 6.2, 19.8], [0.64, 2.84, 31.1], [-0.36, 0.8, 30.21], [-1.7, 2.73, 29.5], [-0.36, 0.78, 27.87], [-1.69, 2.71, 27.03], [0.64, 2.64, 26.21], [-1.69, 2.73, 24.58], [0.65, 2.67, 23.7], [-0.36, 0.65, 22.91], [0.62, 2.48, 21.13], [-0.75, 0.7, 20.46], [-2.23, 2.72, 19.79], [-6.35, 2.84, 31.1], [-4.35, 6.78, 30.21], [-5.69, 8.72, 29.5], [-4.35, 6.76, 27.87], [-5.68, 8.7, 27.03], [-6.34, 2.64, 26.21], [-5.68, 8.72, 24.58], [-6.37, 2.64, 23.81], [-4.38, 6.58, 23.02], [-6.58, 2.47, 21.4], [-4.49, 6.51, 20.57], [-5.75, 8.65, 19.78], [-3.02, 4.83, 31.1], [-4.02, 2.79, 30.21], [-5.35, 4.73, 29.5], [-4.02, 2.77, 27.87], [-5.35, 4.71, 27.03], [-3.02, 4.64, 26.21], [-5.35, 4.73, 24.58], [-3.05, 4.63, 23.77], [-4.05, 2.53, 23.02], [-3.13, 4.5, 21.31], [-4.31, 2.41, 20.59], [-5.41, 4.43, 21.77], [-10.0, 4.83, 31.1], [-8.01, 8.78, 30.21], [-12.34, 4.73, 29.5], [-8.01, 8.76, 27.87], [-12.33, 4.71, 27.03], [-10.0, 4.64, 26.21], [-12.33, 4.73, 24.58], [-9.98, 4.64, 23.8], [-8.01, 8.58, 23.02], [-9.84, 4.55, 21.38], [-7.87, 8.44, 20.59], [-12.06, 4.5, 20.74], [-6.68, 6.83, 31.1], [-7.68, 4.79, 30.21], [-9.01, 6.72, 29.5], [-7.68, 4.77, 27.87], [-9.0, 6.7, 27.03], [-6.68, 6.63, 26.21], [-9.01, 6.72, 24.58], [-6.7, 6.65, 23.83], [-7.69, 4.57, 23.08], [-6.73, 6.58, 21.41], [-7.59, 4.49, 20.63], [-8.88, 6.27, 19.8], [-13.66, 6.83, 31.1], [-11.67, 10.77, 30.21], [-16.0, 6.72, 29.5], [-11.67, 10.75, 27.87], [-15.99, 6.7, 27.03], [-13.66, 6.63, 26.21], [-15.99, 6.72, 24.58], [-13.64, 6.68, 23.8], [-11.61, 10.57, 23.04], [-13.44, 6.65, 21.35], [-11.34, 10.49, 20.64], [-15.28, 6.27, 19.66], [-10.34, 8.82, 31.1], [-11.33, 6.78, 30.21], [-12.67, 8.72, 29.5], [-11.33, 6.76, 27.87], [-12.66, 8.7, 27.03], [-10.33, 8.63, 26.21], [-12.67, 8.72, 24.58], [-10.33, 8.6, 23.83], [-11.31, 6.54, 22.99], [-10.17, 8.54, 21.43], [-11.05, 6.57, 20.56], [-12.34, 8.59, 19.81]], "largest_force_eV_per_A": 0.032}, "notes_on_the_results": {"warnings": ["The joined cell has rearranged, moving an atom of H in LaH₂ by 2.1 Å, and another search could end elsewhere."]}, "run_times": ["structure search with the learned potential PET-MAD and D3 (276 atoms): 383 s on 16 vCPUs (AMD EPYC).", "r²SCAN+rVV10 relaxation of a slab in our DFT code, 3 runs (108 to 276 atoms): 130 to 1,718 s each on 16 vCPUs (AMD EPYC, Intel Xeon).", "r²SCAN+rVV10 single point of a slab in our DFT code (276 atoms): 501 s on 60 vCPUs (Intel Xeon).", "r²SCAN+rVV10 single point of a slab in our DFT code, 2 runs (108 to 168 atoms): 119 to 464 s each on 16 vCPUs (Intel Xeon)."]}